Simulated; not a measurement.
{"formula": "YMgZn4", "space_group": "F-43m", "property": "orbital make-up of the electronic states", "method": {"name": "r²SCAN, with Löwdin's projections of the states", "program": "our DFT code", "known_error": "In our tests on 61 crystals, our DFT code and VASP agreed within 0.05 eV on a centre and 1 point on a share nine times in ten, but another choice of orbitals often changes a share by 10 to 60% of itself, and typically moves a centre by 0.1 eV, or by 0.3 for an early metal's d and 0.7 for a metal's p."}, "notes": ["Our DFT code projects the states on free atoms' orbitals, made orthogonal by Löwdin's method, and our own script averages over energy, so counts and shares are approximate.", "A shell's centre is the mean energy of the middle 80% of its filled states, over all its element's atoms, and its marks are the means around their 10% and 90% points. Its count includes its share of the bonds, so a formally empty shell has one too.", "In our tests against measurement (in arXiv:1505.05245 and arXiv:2007.11150), r²SCAN put the d states of Zn and Cd 1.6 to 3.2 eV too high.", "Energies are from the Fermi level, and states are counted down to −17 eV. A shell may have gaps between its marks, so its centre is a mean and needn't be a level. Weight in a distant band can pull a mark far out, and the centre too.", "Densities of states are of both spins, and are converged to about 5%, except beside narrow peaks and in dips. Those at the Fermi level are averaged over about 0.1 eV, so beside a steep edge they take in its tail.", "The d shell of Y is wide enough to take in part of the neighbours' states, so its weight in the filled states and at the Fermi level can be too high."], "caution": "Some of these results are doubtful; see the notes after them.", "structure": {"cell": {"a": 7.499}, "sites": [["Y", "4a", 0, 0, 0], ["Mg", "4c", 0.25, 0.25, 0.25], ["Zn", "16e", 0.6258, 0.6258, 0.6258]], "relaxed_in": "r²SCAN", "starting_structure": "a calculated one from the Alexandria database"}, "values": {"filled_shells": {"Y 4d": {"electrons_per_atom": 3.0, "centre_eV": -2.26, "lower_mark_eV": -6.3, "upper_mark_eV": -0.3}, "Zn 3d": {"electrons_per_atom": 10.0, "centre_eV": -7.67, "lower_mark_eV": -8.2, "upper_mark_eV": -7.2}}, "states_at_the_fermi_level_per_eV_per_atom": 0.32, "mean_states_per_eV_per_atom_in_ranges_from_the_fermi_level": {"−1.5 to 0 eV": 0.37, "−0.3 to 0 eV": 0.34, "0 to 0.3 eV": 0.3, "0 to 1.5 eV": 0.57}, "shares_at_the_fermi_level_percent": {"Y 4d": 40, "Zn 3d": 2, "the rest": 58}, "states_at_the_fermi_level_per_eV_per_atom_of_its_element": {"Y 4d": 0.76, "Zn 3d": 0.008}}, "ground_state": {"method": "r²SCAN", "program": "our DFT code", "energy_above_hull_meV_per_atom": 64, "magnetic_order": "none"}, "notes_on_the_results": {"notes": ["Within 1.5 eV of the Fermi level the density of states, per eV and atom and averaged over about 0.1 eV, is highest (0.98) at +1.20 eV. Within 1.5 eV of the Fermi level it is lowest (0.24) at +0.55 eV.", "The rest of the states lies in shells that aren't named, such as most elements' outer s, or in no orbital, as between the atoms. At the Fermi level it is so large that the named shells are a poor description. Most metals' empty p shells aren't projected on, so their neighbours' counts and shares take in part of that weight.", "The remaining notes are on the crystal's structure and ground state.", "Another structure of this formula, one from Alexandria in space group P6/mmm, lies 63 meV per atom below the crystal."]}, "run_times": {"this_property": ["Our DFT code, r²SCAN single point with density of states (6 atoms, 8×8×8 k-mesh, 15×15×15 k-mesh for the density of states): 12 s on 4 vCPUs (AMD EPYC)."]}}